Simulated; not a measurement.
{"formula": "SrFe4Si6", "space_group": "I-42m", "property": "altermagnetism and spin splitting", "method": {"name": "r²SCAN", "program": "dft", "known_error": "Its classing of a given order agreed with a second analysis for all 137 antiferromagnets in our tests, so it is as sure as the calculated order and structure."}, "notes": ["In the calculated order, spins are opposed in half of the Fe–Fe pairs at 2.46 Å and in all at 2.73 Å. The real crystal's pattern can be another.", "The remaining notes are on the crystal's structure and ground state.", "r²SCAN puts the magnetic metals Cr, Fe and Co too low in energy beside many of their compounds, so one that has been made can seem unstable, most of all where that element is among its competing phases.", "r²SCAN can give a metal moments that are too large, or that the real one lacks, and can choose the wrong order."], "caution": "The crystal's structure or ground state is in some doubt; see the notes after the results.", "values": {"is_altermagnet": false, "largest_spin_moment_within_a_sphere_μB": 1.18, "best_other_order_less_best_altermagnet_meV_per_magnetic_atom": -33}, "structure": {"cell": {"a": 6.142, "c": 8.439}, "sites": [["Sr", "2a", 0, 0, 0], ["Fe", "8i", 0.1569, 0.1569, 0.4094], ["Si", "4c", 0, 0.5, 0], ["Si", "8i", 0.1877, 0.1877, 0.6991]], "relaxed_in": "r²SCAN", "starting_structure": "a guess, made by putting other elements into a known structure and scaling its cell"}, "ground_state": {"method": "r²SCAN", "program": "dft", "energy_above_hull_meV_per_atom": 224, "magnetic_order": "antiferromagnetic"}, "notes_on_the_results": {"notes": ["It isn't an altermagnet, since a translation takes one spin's atoms to the other's, which makes the two spins' bands the same at every k-point. Of the orders that were searched, the best altermagnet lies 33 meV per Fe higher. That compares the best order of each sort on the structure and k-points of the search's rougher runs, and so leaves out what each gains by relaxing.", "The remaining notes are on the crystal's structure and ground state.", "In its magnetic order, a distortion strains the crystal by up to 0.6% and shifts atoms by up to 0.10 Å, which is averaged out in the structure that is given."]}}